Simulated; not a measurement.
{"formula": "CaPd5As2", "space_group": "Immm", "property": "phonon-limited electrical resistivity", "method": {"name": "Harmonic phonons and their coupling to the electrons by linear response in r²SCAN, without spin–orbit coupling, and then the Boltzmann equation, whose result our own script scales to the converged plasma energy", "program": "dft", "known_error": "In our tests it gave 0.35 to 1.6 times the measured resistivities of 37 compounds, and typically 0.85 times."}, "notes": ["The mesh of phonons stands for a supercell 12 Å wide. The electrons' smearing of 0.4 eV, with which the phonons were calculated, can hide a weak charge-density wave. For the sums over the Fermi surface, the phonons and their coupling were interpolated onto a much denser mesh.", "The resistivity that is given without an axis is the inverse of the conductivity's mean over directions, the mean free path is a mean too, and the plasma energy a root mean square.", "In our tests on 20 superconductors, λ in r²SCAN was typically 1.5 times the value inferred from experiment."], "caution": "Some of these results are doubtful; see the notes after them.", "structure": {"cell": {"a": 4.053, "b": 7.219, "c": 9.563}, "sites": [["Ca", "2a", 0, 0, 0], ["Pd", "2d", 0.5, 0, 0.5], ["Pd", "8l", 0, 0.1929, 0.3501], ["As", "4j", 0.5, 0, 0.2472]], "relaxed_in": "r²SCAN", "starting_structure": "a calculated one from the Alexandria database"}, "values": {"resistivity_300K_microohm_cm": 74, "resistivity_by_axis_300K_microohm_cm": {"a": 92, "b": 63, "c": 73}, "resistivity_rise_300K_percent_per_K": 0.35, "resistivity_77K_microohm_cm": 15, "resistivity_of_8nm_wire_along_best_of_three_axes_300K_microohm_cm": 77, "current_weighted_mean_free_path_300K_nm": 3.1, "drude_lifetime_300K_fs": 5.9, "electronic_thermal_conductivity_by_wiedemann_franz_300K_W_per_m_K": 9.9, "plasma_energy_eV": 3.4, "plasma_energy_by_axis_eV": {"a": 3.0, "b": 3.6, "c": 3.4}, "root_mean_square_fermi_speed_1e6_m_per_s": 0.31, "states_of_both_spins_at_fermi_level_per_eV_per_atom": 0.76, "electron_phonon_coupling_lambda": 0.9, "transport_electron_phonon_coupling": 0.83, "phonon_energy_below_which_half_of_the_transport_coupling_lies_meV": 10, "phonon_energy_below_which_half_of_the_resistivity_at_77K_lies_meV": 9.0}, "ground_state": {"method": "r²SCAN", "program": "dft", "energy_above_hull_meV_per_atom": 33, "magnetic_order": "none"}, "notes_on_the_results": {"notes": ["The density of states is averaged over much less than 0.1 eV, and a mean over that range differs from it.", "In μΩ cm, the resistivity is 1207 times the transport coupling, λ_tr, over the square of the plasma energy in eV, times 0.98 for how fully 300 K excites the phonons, and times 0.86 for the rest: the current favours the states that scatter least, and the bands change within kT of the Fermi level. The rise with temperature and the value at 77 K are by Ziman's formula, which at 77 K lay 10 to 80% above the full Boltzmann equation in our tests.", "The wire is a square one along b, the best of three directions at right angles, whose walls scatter every electron diffusely. Wires in other directions may differ: in our two tests on cubic metals, they gave up to 7% more in NiAl, and about twice as much in ReO₃.", "The mean free path isn't scaled to the converged plasma energy, and its convergence with the mesh for the Fermi surface wasn't checked. With an eighth of the points on the mesh for the Fermi surface, the resistivity comes out within 1%, and the wire's differs by under 1%. The full mesh's density of states is within 3% of the converged one. The phonons' own mesh wasn't refined. At q = (0.5, 0, 0.5) and q = (0.5, 0.5, 0) in the reciprocal axes of the cell that is given, where a distortion would double the primitive cell, the phonons are merely interpolated, so an instability there could be missed.", "The Fermi level lies on a narrow peak, where the density of states is 40% above its mean over about 0.2 eV either way. The smeared phonons don't feel that peak, and scattering would wash it out, so λ may be too high. Spin fluctuations are left out, and if they are strong here they would add to the resistivity."]}, "run_times": {"this_property": ["r²SCAN single point, 2 runs (8 atoms): 9 s (72 k-points) and 24 s (720 k-points) on 4 vCPUs (Intel Xeon).", "r²SCAN relaxation (8 atoms, 288 k-points, 2 steps): 5 s on 16 vCPUs (Intel Xeon).", "r²SCAN DFPT electron–phonon coupling with its ground state, Boltzmann resistivity and Eliashberg equations (8 atoms, 324 k-points, 12-point q-mesh, 6,144-point fine k- and q-mesh): 32 min on 60 vCPUs (Intel Xeon).", "Together these used 32 vCPU-hours."]}}